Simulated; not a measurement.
{"formula": "TiCu6Be6", "space_group": "Immm", "property": "electric field gradients and quadrupole couplings", "method": {"name": "r²SCAN", "program": "dft", "known_error": "In our tests on 74 crystals, 83 quadrupole couplings of various elements lay typically 10% from the measured ones, and within 25% four times in five, though small ones can be far off."}, "notes": ["The gradients are for atoms at rest. Vzz is the tensor's principal value of largest size. A coupling is the size of eQVzz/h, for the isotope's tabulated quadrupole moment Q (Stone, IAEA, INDC(NDS)-0833, 2021). A site's number counts its element's sites in the structure's order."], "caution": "Some of these results are doubtful; see the notes after them.", "structure": {"cell": {"a": 4.348, "b": 7.758, "c": 7.794}, "sites": [["Ti", "2a", 0, 0, 0], ["Cu", "4g", 0, 0.3466, 0], ["Cu", "4h", 0, 0.3099, 0.5], ["Cu", "4i", 0, 0, 0.3469], ["Be", "4j", 0.5, 0, 0.2304], ["Be", "8k", 0.25, 0.25, 0.25]], "relaxed_in": "r²SCAN", "starting_structure": "a calculated one from the Alexandria database"}, "values": {"sites": {"Ti": {"Vzz_1e21_V_per_m2": -1.7, "asymmetry": 0.03, "isotope": "49Ti", "quadrupole_coupling_size_MHz": 10.2, "highest_NQR_line_MHz": 2.18}, "Cu1": {"Vzz_1e21_V_per_m2": -1.28, "asymmetry": 0.19, "Vzz_axis": "along b (towards a neighbouring Cu)", "isotope": "63Cu", "quadrupole_coupling_size_MHz": 6.83, "highest_NQR_line_MHz": 3.44}, "Cu2": {"Vzz_1e21_V_per_m2": -1.99, "asymmetry": 0.68, "Vzz_axis": "along c", "isotope": "63Cu", "quadrupole_coupling_size_MHz": 10.6, "highest_NQR_line_MHz": 5.68}, "Cu3": {"Vzz_1e21_V_per_m2": 0.82, "asymmetry": 0.2, "Vzz_axis": "along a", "isotope": "63Cu", "quadrupole_coupling_size_MHz": 4.35, "highest_NQR_line_MHz": 2.19}, "Be1": {"Vzz_1e21_V_per_m2": -0.1, "asymmetry": 0.81, "isotope": "9Be", "quadrupole_coupling_size_MHz": 0.132, "highest_NQR_line_MHz": 0.073}, "Be2": {"Vzz_1e21_V_per_m2": 0.09, "asymmetry": 0.95, "isotope": "9Be", "quadrupole_coupling_size_MHz": 0.117, "highest_NQR_line_MHz": 0.067}}}, "ground_state": {"method": "r²SCAN", "program": "dft", "energy_above_hull_meV_per_atom": 11, "magnetic_order": "none"}, "notes_on_the_results": {"notes": ["By Löwdin's projections, Cu1's d orbitals hold 9.66 electrons, and dxy + dx²−y² − (dxz + dyz)/2 − dz² is −0.02, with z along the axis of Vzz; Cu2's d orbitals hold 9.63 electrons, and dxy + dx²−y² − (dxz + dyz)/2 − dz² is +0.04, with z along the axis of Vzz; Cu3's d orbitals hold 9.66 electrons, and dxy + dx²−y² − (dxz + dyz)/2 − dz² is +0.02, with z along the axis of Vzz. These counts move charge from anions to cations, so they compare only between sites with like neighbours, and to about 0.03 electron. A positive imbalance makes Vzz more positive, but uneven p orbitals, which aren't counted, often outweigh it.", "At Ti, Be1 and Be2, a coarser mesh of k-points may change the gradient by up to a quarter, or by 0.04 × 10²¹ V/m² where it is small.", "Where the asymmetry is near 1, Vzz's sign and axis say little."]}, "run_times": {"this_property": ["r²SCAN single point with electric field gradients, 2 runs (13 atoms): 13 s (768 k-points) and 22 s (1,440 k-points) on 16 vCPUs (Intel Xeon).", "r²SCAN single point (13 atoms, 768 k-points): 25 s on 16 vCPUs (Intel Xeon).", "Together these used 16 vCPU-minutes."]}}